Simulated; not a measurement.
{"formula": "MnScF7", "space_group": "P2_1", "property": "infrared spectrum", "method": {"name": "r²SCAN+U (U = 1.7 eV on Mn), from the harmonic vibrations at Γ and the Born charges, with those charges from Berry phases, and with the electronic permittivity in HSE06", "program": "dft", "known_error": "In our tests of r²SCAN on 200 measured infrared and Raman lines of 41 crystals, half of the frequencies were within 1.6% and nine in ten within 7%, soft ones worst, but no intensity was compared with a measurement; none of those tests was on a magnet."}, "notes": ["In our tests HSE06's electronic permittivity was 5% below the measured one in MnO, and 7 to 25% below PBEsol+U's in four oxides.", "By symmetry, the optical modes are 26A + 25B, seen in both Raman and infrared spectra.", "Only a few kinds of bond are examined in naming a mode's motion, so it may also stretch others.", "The lines are at their harmonic, transverse frequencies. Stability away from Γ wasn't calculated. Intensities are areas, averaged over directions and for a mole of the formula as it's written. A relative one has the largest as 100. Brackets give the direction of the field that is absorbed. Only the main shares of the kinetic energy are given.", "The remaining notes are on the crystal's structure and ground state.", "In our tests on five chlorides and bromides, the gap in r²SCAN with a U was up to 1.5 eV too narrow. We have tested no fluoride, whose gap may be several eV too narrow.", "r²SCAN+U can choose the wrong magnetic order, or give one to a crystal that really has none."], "caution": "Some of these results are doubtful; see the notes after them.", "values": {"infrared_active_lines": 51, "strongest_line_cm-1": 560, "its_intensity_km_per_mol": 776, "total_intensity_km_per_mol": 4732, "highest_polar_longitudinal_frequency_cm-1": 768, "lines": [{"frequency_cm-1": 65, "symmetry": "A (∥ b)", "relative_intensity": 0, "raman_active": true, "kinetic_energy": "F 72%"}, {"frequency_cm-1": 97, "symmetry": "B (⊥ b)", "relative_intensity": 2, "raman_active": true, "kinetic_energy": "F 93%", "motion": "turns MnF₆ groups"}, {"frequency_cm-1": 98, "symmetry": "A (∥ b)", "relative_intensity": 0, "raman_active": true, "kinetic_energy": "F 76%"}, {"frequency_cm-1": 103, "symmetry": "A (∥ b)", "relative_intensity": 0, "raman_active": true, "kinetic_energy": "F 100%", "motion": "turns MnF₆ groups"}, {"frequency_cm-1": 108, "symmetry": "B (⊥ b)", "relative_intensity": 0, "raman_active": true, "kinetic_energy": "F 98%", "motion": "turns MnF₆ groups"}, {"frequency_cm-1": 123, "symmetry": "B (⊥ b)", "relative_intensity": 0, "raman_active": true, "kinetic_energy": "F 73%, Mn 22%", "motion": "shifts MnF₆ groups"}, {"frequency_cm-1": 136, "symmetry": "A (∥ b)", "relative_intensity": 0, "raman_active": true, "kinetic_energy": "F 86%", "motion": "turns MnF₆ groups"}, {"frequency_cm-1": 145, "symmetry": "B (⊥ b)", "relative_intensity": 7, "raman_active": true, "kinetic_energy": "F 86%", "motion": "turns MnF₆ groups"}, {"frequency_cm-1": 159, "symmetry": "A (∥ b)", "relative_intensity": 1, "raman_active": true, "kinetic_energy": "F 95%", "motion": "turns MnF₆ groups"}, {"frequency_cm-1": 175, "symmetry": "A (∥ b)", "relative_intensity": 0, "raman_active": true, "kinetic_energy": "F 91%"}, {"frequency_cm-1": 183, "symmetry": "A (∥ b)", "relative_intensity": 0, "raman_active": true, "kinetic_energy": "F 70%, Mn 28%", "motion": "shifts MnF₆ groups"}, {"frequency_cm-1": 202, "symmetry": "B (⊥ b)", "relative_intensity": 17, "raman_active": true, "kinetic_energy": "F 81%"}, {"frequency_cm-1": 205, "symmetry": "A (∥ b)", "relative_intensity": 5, "raman_active": true, "kinetic_energy": "F 91%", "motion": "bends MnF₆ groups"}, {"frequency_cm-1": 217, "symmetry": "B (⊥ b)", "relative_intensity": 21, "raman_active": true, "kinetic_energy": "F 63%, Sc 33%"}, {"frequency_cm-1": 220, "symmetry": "A (∥ b)", "relative_intensity": 41, "raman_active": true, "kinetic_energy": "F 59%, Sc 39%"}, {"frequency_cm-1": 228, "symmetry": "B (⊥ b)", "relative_intensity": 6, "raman_active": true, "kinetic_energy": "F 87%", "motion": "bends MnF₆ groups"}, {"frequency_cm-1": 231, "symmetry": "A (∥ b)", "relative_intensity": 15, "raman_active": true, "kinetic_energy": "F 73%, Sc 25%", "motion": "bends MnF₆ groups"}, {"frequency_cm-1": 232, "symmetry": "B (⊥ b)", "relative_intensity": 26, "raman_active": true, "kinetic_energy": "F 70%, Sc 27%"}, {"frequency_cm-1": 252, "symmetry": "A (∥ b)", "relative_intensity": 2, "raman_active": true, "kinetic_energy": "F 75%, Sc 23%", "motion": "bends MnF₆ groups"}, {"frequency_cm-1": 253, "symmetry": "B (⊥ b)", "relative_intensity": 14, "raman_active": true, "kinetic_energy": "F 91%", "motion": "bends MnF₆ groups"}, {"frequency_cm-1": 259, "symmetry": "B (⊥ b)", "relative_intensity": 33, "raman_active": true, "kinetic_energy": "F 73%, Sc 25%", "motion": "bends MnF₆ groups"}, {"frequency_cm-1": 264, "symmetry": "A (∥ b)", "relative_intensity": 4, "raman_active": true, "kinetic_energy": "F 94%", "motion": "bends MnF₆ groups"}, {"frequency_cm-1": 270, "symmetry": "B (⊥ b)", "relative_intensity": 8, "raman_active": true, "kinetic_energy": "F 75%, Sc 22%"}, {"frequency_cm-1": 288, "symmetry": "A (∥ b)", "relative_intensity": 3, "raman_active": true, "kinetic_energy": "F 86%", "motion": "bends MnF₆ groups"}, {"frequency_cm-1": 289, "symmetry": "B (⊥ b)", "relative_intensity": 3, "raman_active": true, "kinetic_energy": "F 63%, Sc 31%", "motion": "bends MnF₆ groups"}, {"frequency_cm-1": 297, "symmetry": "A (∥ b)", "relative_intensity": 0, "raman_active": true, "kinetic_energy": "F 63%, Sc 29%", "motion": "bends MnF₆ groups"}, {"frequency_cm-1": 307, "symmetry": "A (∥ b)", "relative_intensity": 2, "raman_active": true, "kinetic_energy": "F 98%", "motion": "bends MnF₆ groups"}, {"frequency_cm-1": 312, "symmetry": "B (⊥ b)", "relative_intensity": 2, "raman_active": true, "kinetic_energy": "F 91%", "motion": "bends MnF₆ groups"}, {"frequency_cm-1": 322, "symmetry": "A (∥ b)", "relative_intensity": 0, "raman_active": true, "kinetic_energy": "F 94%", "motion": "bends MnF₆ groups"}, {"frequency_cm-1": 323, "symmetry": "B (⊥ b)", "relative_intensity": 0, "raman_active": true, "kinetic_energy": "F 93%", "motion": "bends MnF₆ groups"}, {"frequency_cm-1": 331, "symmetry": "B (⊥ b)", "relative_intensity": 3, "raman_active": true, "kinetic_energy": "F 93%", "motion": "bends MnF₆ groups"}, {"frequency_cm-1": 349, "symmetry": "A (∥ b)", "relative_intensity": 0, "raman_active": true, "kinetic_energy": "F 71%, Mn 26%", "motion": "bends MnF₆ groups"}, {"frequency_cm-1": 356, "symmetry": "B (⊥ b)", "relative_intensity": 4, "raman_active": true, "kinetic_energy": "F 87%", "motion": "bends MnF₆ groups"}, {"frequency_cm-1": 364, "symmetry": "A (∥ b)", "relative_intensity": 0, "raman_active": true, "kinetic_energy": "F 61%, Mn 22%, Sc 17%", "motion": "bends MnF₆ groups"}, {"frequency_cm-1": 371, "symmetry": "B (⊥ b)", "relative_intensity": 1, "raman_active": true, "kinetic_energy": "F 52%, Sc 35%", "motion": "bends MnF₆ groups"}, {"frequency_cm-1": 379, "symmetry": "B (⊥ b)", "relative_intensity": 8, "raman_active": true, "kinetic_energy": "F 57%, Mn 25%, Sc 18%", "motion": "bends MnF₆ groups"}, {"frequency_cm-1": 386, "symmetry": "A (∥ b)", "relative_intensity": 0, "raman_active": true, "kinetic_energy": "Sc 52%, F 44%", "motion": "stretches Sc–F"}, {"frequency_cm-1": 436, "symmetry": "A (∥ b)", "relative_intensity": 37, "raman_active": true, "kinetic_energy": "F 81%, Sc 16%", "motion": "stretches Sc–F"}, {"frequency_cm-1": 488, "symmetry": "A (∥ b)", "relative_intensity": 1, "raman_active": true, "kinetic_energy": "F 93%", "motion": "stretches Mn–F antisymmetrically"}, {"frequency_cm-1": 493, "symmetry": "B (⊥ b)", "relative_intensity": 73, "raman_active": true, "kinetic_energy": "F 93%", "motion": "stretches Sc–F"}, {"frequency_cm-1": 511, "symmetry": "B (⊥ b)", "relative_intensity": 0, "raman_active": true, "kinetic_energy": "F 99%", "motion": "stretches Mn–F antisymmetrically"}, {"frequency_cm-1": 513, "symmetry": "A (∥ b)", "relative_intensity": 0, "raman_active": true, "kinetic_energy": "F 99%", "motion": "stretches Mn–F antisymmetrically"}, {"frequency_cm-1": 560, "symmetry": "A (∥ b)", "relative_intensity": 100, "raman_active": true, "kinetic_energy": "F 57%, Mn 42%", "motion": "stretches Mn–F antisymmetrically"}, {"frequency_cm-1": 565, "symmetry": "B (⊥ b)", "relative_intensity": 12, "raman_active": true, "kinetic_energy": "F 53%, Mn 44%", "motion": "stretches Mn–F antisymmetrically"}, {"frequency_cm-1": 583, "symmetry": "B (⊥ b)", "relative_intensity": 87, "raman_active": true, "kinetic_energy": "F 58%, Mn 41%", "motion": "stretches Mn–F antisymmetrically"}, {"frequency_cm-1": 585, "symmetry": "A (∥ b)", "relative_intensity": 5, "raman_active": true, "kinetic_energy": "F 57%, Mn 42%", "motion": "stretches Mn–F antisymmetrically"}, {"frequency_cm-1": 598, "symmetry": "B (⊥ b)", "relative_intensity": 17, "raman_active": true, "kinetic_energy": "F 86%", "motion": "stretches Mn–F"}, {"frequency_cm-1": 641, "symmetry": "B (⊥ b)", "relative_intensity": 15, "raman_active": true, "kinetic_energy": "F 95%", "motion": "stretches Mn–F antisymmetrically"}, {"frequency_cm-1": 661, "symmetry": "A (∥ b)", "relative_intensity": 0, "raman_active": true, "kinetic_energy": "F 92%", "motion": "stretches Mn–F"}, {"frequency_cm-1": 684, "symmetry": "B (⊥ b)", "relative_intensity": 32, "raman_active": true, "kinetic_energy": "F 76%, Mn 24%", "motion": "stretches Mn–F"}, {"frequency_cm-1": 708, "symmetry": "A (∥ b)", "relative_intensity": 0, "raman_active": true, "kinetic_energy": "F 66%, Mn 32%", "motion": "stretches Mn–F antisymmetrically"}]}, "structure": {"cell": {"a": 5.523, "b": 5.192, "c": 7.9, "beta": 107.87}, "sites": [["Mn", "2a", 0.1562, 0, 0.2721], ["Sc", "2a", 0.3765, 0.0069, 0.7981], ["F", "2a", 0.0812, 0.9878, 0.0411], ["F", "2a", 0.036, 0.214, 0.731], ["F", "2a", 0.1217, 0.6986, 0.7435], ["F", "2a", 0.2297, 0.001, 0.5146], ["F", "2a", 0.3514, 0.2863, 0.2848], ["F", "2a", 0.432, 0.7968, 0.2992], ["F", "2a", 0.4687, 0.2759, 0.9921]], "relaxed_in": "r²SCAN+U (U = 1.7 eV on Mn)", "starting_structure": "a guess, made by putting other elements into another crystal's structure, and relaxing or resizing it with learned potentials"}, "ground_state": {"method": "r²SCAN+U", "program": "dft", "energy_above_hull_meV_per_atom": 0, "magnetic_order": "antiferromagnetic"}, "notes_on_the_results": {"notes": ["The second strongest line, at 583 cm⁻¹, is 87% as strong as the strongest, so a small error could make them change places.", "The Born charges, as means over directions and each element's atoms, are 4.03 for Mn, 4.47 for Sc and −1.21 for F. A line's dipole needn't follow from the mean Born charges, since their principal values run from −2.90 to −0.44 for F."]}, "run_times": {"this_property": ["r²SCAN+U finite-difference Γ-point phonons with their ground state (36 atoms, 24 k-points, spin-polarised): 19 min on 16 vCPUs (AMD EPYC).", "r²SCAN+U single point with Berry-phase polarisation, 55 runs (36 atoms, 45 k-points, spin-polarised): 24 to 93 s each on 16 vCPUs, summing to 40 min.", "HSE06 single point (36 atoms, 9 k-points, spin-polarised): 88 s on 16 vCPUs (Intel Xeon).", "HSE06 DFPT permittivity and Born charges with their ground state (36 atoms, 9 k-points, further k-points of its own for the field's response, spin-polarised): 4.5 min on 32 vCPUs (AMD EPYC).", "Together these used 19 vCPU-hours."]}}